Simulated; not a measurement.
{"formula": "BaSrCoF6", "space_group": "P-31c", "property": "electronic permittivity and Born charges", "method": {"name": "HSE06 perturbation theory, with the ions held, on the structure from r²SCAN+U (U = 2.3 eV on Co), in its magnetic order", "program": "dft", "known_error": "In our tests of HSE06 on 15 magnetic insulators, beside four in which it gave no value or didn't finish, the electronic permittivity was typically 6% from the measured one, and no crystal's mean error was much over 10%, except in two compounds of Eu, whose values were 20 and 51% too high."}, "notes": ["The indices and the reflectance, at normal incidence, hold well below the gap and above the vibrations, and the polarisability is by Clausius and Mossotti's relation. A single permittivity is a mean over directions, and the single index and the reflectance follow from the mean electronic permittivity. The principal indices are listed lowest first, and the birefringence is their spread.", "Tensors have x along a and y in the plane of a and b, and a Born tensor is that of the atom at its site's listed position, with a row for each direction of the field.", "The structure's stability wasn't tested in HSE06.", "The remaining notes are on the crystal's structure and ground state.", "In our tests on five chlorides and bromides, the gap in r²SCAN with a U was up to 1.5 eV too narrow. We have tested no fluoride, whose gap may be several eV too narrow.", "r²SCAN+U can choose the wrong magnetic order, or give one to a crystal that really has none."], "caution": "The crystal's structure or ground state is in some doubt; see the notes after the results.", "values": {"electronic_permittivity": 2.07, "refractive_index": 1.44, "principal_refractive_indices": [1.421, 1.446, 1.446], "birefringence": 0.026, "reflectance_below_the_gap": 0.032, "electronic_polarisability_Å3_per_formula_unit": 10.2, "electronic_permittivity_tensor": [[2.09, 0, 0], [0, 2.09, 0], [0, 0, 2.02]], "born_charges_e": [{"site": "Ba", "mean": 2.59, "tensor": [[2.53, -0.02, 0], [0.02, 2.53, 0], [0, 0, 2.7]]}, {"site": "Sr", "mean": 2.37, "tensor": [[2.57, 0, 0], [0, 2.57, 0], [0, 0, 1.98]]}, {"site": "Co", "mean": 2.12, "tensor": [[2.18, 0, 0], [0, 2.18, 0], [0, 0, 2.0]]}, {"site": "F", "mean": -1.18, "tensor": [[-1.16, -0.08, 0.13], [-0.07, -1.27, -0.4], [0.14, -0.41, -1.11]]}]}, "structure": {"cell": {"a": 5.928, "c": 10.647}, "sites": [["Ba", "2b", 0, 0, 0], ["Sr", "2c", "1/3", "2/3", 0.25], ["Co", "2d", "2/3", "1/3", 0.25], ["F", "12i", 0.0438, 0.3783, 0.6428]], "relaxed_in": "r²SCAN+U (U = 2.3 eV on Co)", "starting_structure": "a calculated one from the Alexandria database"}, "ground_state": {"method": "r²SCAN+U", "program": "dft", "energy_above_hull_meV_per_atom": 108, "magnetic_order": "ferromagnetic", "kind_of_order_is_decided_in_this_method": false}, "notes_on_the_results": {"notes": ["The remaining notes are on the crystal's structure and ground state.", "The magnetic order is undecided, since the lowest states are too close to rank with confidence."]}, "run_times": {"this_property": ["HSE06 single point (18 atoms, 12 k-points, spin-polarised): 64 s on 16 vCPUs (AMD EPYC).", "HSE06 DFPT permittivity and Born charges with their ground state (18 atoms, 12 k-points, spin-polarised): 13 min on 16 vCPUs (AMD EPYC).", "Together these used 3.6 vCPU-hours."]}}